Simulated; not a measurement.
{"formula": "AgPdO2", "space_group": "Pmmm", "property": "relaxed structure and formation energy", "method": {"name": "r²SCAN", "program": "dft", "known_error": "On oxides and halides in our tests, it missed measured formation enthalpies by 0.07 eV per atom and volumes by 1% on average. Its competing phases and elements may have used any of our builds. Put on one zero, their energies agreed within 0.13 meV per atom in nine of ten, but about one magnetic run in fifty ended in another state."}, "notes": ["A learned potential took the relaxation's first steps, and DFT finished it. No distortion of lower symmetry was looked for, except any that an order of spins or orbitals brings, so the crystal may be unstable against one.", "The hull is built from a list of measured and predicted phases of these elements, in the same method. Most of those were relaxed by a learned potential and then loosely by DFT, which in a few left the potential's cell as it was.", "In our tests the cohesive energies of 22 transition metals missed by 0.4 eV per atom on average, and a compound carries its elements' errors in proportion.", "The states at the Fermi level are averaged over about 0.1 eV.", "The formation energy is relative to fcc Ag, fcc Pd (ferromagnetic in r²SCAN, unlike the real metal; the moments lower that metal by about 10 meV per Pd atom) and O₂ molecules.", "The relaxed crystal is itself among the listed phases, one from the Materials Project."], "structure": {"cell": {"a": 2.998, "b": 3.356, "c": 5.417}, "sites": [["Ag", "1a", 0, 0, 0], ["Pd", "1h", 0.5, 0.5, 0.5], ["O", "2r", 0, 0.5, 0.2536]], "relaxed_in": "r²SCAN", "before_relaxation": {"source": "a calculated one from the Alexandria database", "space_group": "Pmmm", "cell": {"a": 3.058, "b": 3.408, "c": 5.494}, "sites": [["Ag", "1a", 0, 0, 0], ["Pd", "1h", 0.5, 0.5, 0.5], ["O", "2r", 0, 0.5, 0.2559]]}}, "values": {"formation_energy_eV_per_atom": -0.4, "energy_above_hull_meV_per_atom": 38, "cohesive_energy_eV_per_atom": 3.56, "band_gap_eV": 0.0, "states_at_fermi_level_per_eV_per_atom": 0.38, "unenhanced_sommerfeld_coefficient_mJ_per_K2_per_mol_of_atoms": 0.89, "density_g_per_cm3": 7.5, "volume_Å3_per_atom": 13.63, "magnetic_order": "none", "dimensions_of_bonding": 3, "is_polar": false, "nearest_neighbours_Å": {"Pd–O": 2.01, "Ag–O": 2.17}, "neighbours": {"Ag": "4 O at 2.17 Å and 2 Ag at 3.00 Å [AgO₄ square, angles 79 to 101°]", "Pd": "4 O at 2.01 Å [PdO₄ square, angles 83 to 97°]", "O": "2 Pd at 2.01 Å and 2 Ag at 2.17 Å"}, "shortest_distances_of_other_pairs_Å": {"Pd–Pd": 3.0, "Ag–Pd": 3.52}, "lowest_mixture_of_other_formulas": [{"formula": "AgPd3O6", "space_group": "Cmmm", "share_of_atoms": 0.625, "formation_energy_eV_per_atom": -0.489, "structure_is_from": "OQMD"}, {"formula": "Ag3O", "space_group": "P-31m", "share_of_atoms": 0.25, "formation_energy_eV_per_atom": -0.128, "structure_is_from": "the Materials Project"}, {"formula": "PdO", "space_group": "P4_2/mmc", "share_of_atoms": 0.125, "formation_energy_eV_per_atom": -0.586, "structure_is_from": "the Materials Project"}], "energy_above_that_mixture_meV_per_atom": 11}, "notes_on_the_results": {"notes": ["Through its 4 O, Ag shares edges with 2 Ag, and corners with 8 Pd. Through its 4 O, Pd shares edges with 2 Pd, and corners with 8 Ag.", "The crystal lies 38 meV per atom above another structure of this formula, one from the Materials Project in space group P2/m. That structure has a formation energy of −0.437 eV per atom and 13.2 Å³ per atom, and is listed with 8 atoms in its primitive cell. On its own mesh of k-points, that structure's gap is 0.3 eV in r²SCAN (a full calculation, which looks between those k-points, may find it up to 1 eV narrower, or closed).", "No lower state came from starting with parallel or opposed spins. The first, coarse run had moments, which died in the relaxation."]}, "run_times": {"relaxation_and_ground_state": ["The learned potential PET-MAD, first guess at the structure, which DFT may not use (4 atoms): 14 s on 4 vCPUs (AMD EPYC).", "r²SCAN single point, 18 runs: from 5 s (4 atoms, 336 k-points, light settings) to 12 s (4 atoms, 336 k-points, spin-polarised, light settings) on 4 vCPUs, summing to 2.6 min.", "r²SCAN relaxation, 3 runs (4 atoms): from 5 s (640 k-points, spin-polarised, 5 steps) to 13 s (3,780 k-points, 6 steps) on 16 vCPUs (AMD EPYC), summing to 26 s.", "r²SCAN single point with band energies (4 atoms, 720 k-points, bands at 625 k-points): 6 s on 4 vCPUs (AMD EPYC).", "Together these used 19 vCPU-minutes."]}}